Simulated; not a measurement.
{"subject": "A substitution in water: the Si–O bond of C[Si](C)(C)O[Si](C)(C)[O:2][Si:1](C)(C)C, attacked in water by OH⁻, with 3 further water molecules", "context": "The etchant is met in TMAH, KOH and ammonia baths. Clusters and etchants are crossed systematically, so this needn't be a workable etch, and one step's rate isn't a film's etch rate.", "cluster_smiles": "C[Si](C)(C)O[Si](C)(C)[O:2][Si:1](C)(C)C", "etchant_smiles": "[OH-:3]", "numbered_atoms": "1 is the centre, 2 leaves it, and 3 or an atom like it attacks. Protons on N, O, S and halogens are free to move, so the names are of the starting forms.", "total_charge": -1, "method": {"search": "A learned potential (OrbMol-v2), with a correction for the solvent that we fitted to DFT, searched at random for the complexes, intermediates and saddles, with protons passing directly or by way of the other molecules. It kept only paths on which the named etchant breaks the named bond, though a water may bind the centre too, and which leave the cluster's other bonds whole. So an attack by another of the molecules, on another bond or on a capping group may be faster. Most of that search ran on a quicker network that we taught to copy the potential, which then refined the lowest. All structures are closed shells, so no path by way of radicals, or of the solid's own electrons and holes, was searched.", "structures_and_vibrations": "B3LYP-D4 in PySCF, in a C-PCM continuum of water with SMD's radii (but at least 2 Å for metals), then converged the lowest candidates, followed each saddle downhill to both its ends by relaxations in short steps, and gave the vibrations, by differences of its forces. Its basis is def2-SVP on H to F, and def2-TZVP on heavier atoms without the main groups' f functions, with diffuse functions on N, chalcogens and halogens. Every structure, vibration and energy here is from DFT or beyond. ", "energies": "Final energies are single points by PySCF, in the def2-TZVPD basis with density fitting, in SMD's continuum of water at 25 °C, with SMD18's radii for Br and I and at least 2 Å for each metal. Elements past Kr have def2's scalar-relativistic core potentials, and there is no other relativity, no spin–orbit coupling and no counterpoise correction. The second continuum is C-PCM, with 1.2 times the van der Waals radii (1.32 Å for H, and at least 2.4 Å for metals) and no surface tensions. The values in a vacuum are on the same structures. There most ions with two or more negative charges don't bind their last electrons, which only the basis holds in.", "charges_and_bond_orders": "Charges, Wiberg's bond orders (both in intrinsic atomic orbitals) and frontier levels are ωB97M-V's in SMD. Atoms are numbered by their lines in that point's own structure, and angles are in degrees.", "free_energies": "A free energy adds to each method's energy the zero-point and thermal terms of a rigid rotor and harmonic oscillator, with Grimme's free-rotor entropy for soft modes, at 1 mol/L. Each state is the lowest arrangement that was found for it, with no symmetry number or entropy of conformers, so values are for one bond. Changes of conformer and of hydrogen bonds, the moves of protons away from an intermediate's centre or within the reactants' and products' complexes, and a metal's uptake of water are all taken to be fast.", "barriers_and_rates": "The barrier is the largest rise in free energy along the path, from the separate reactants, their complex, or any intermediate that is reached before that rise's top. B3LYP-D4, with estimated thermal terms, judges which minima off the path are so reached. But where such a minimum seemed deep enough to raise the barrier, and its way in lay within about 30 kJ/mol of that top, ωB97M-V at 25 °C settles it for all methods. Every method's barrier is along the path that is lowest by ωB97M-V, which needn't be its own lowest. Rates are Eyring's, with no tunnelling or recrossing. The continuum is that of pure water at 25 °C at every temperature, which is a rough stand-in for a hot or concentrated bath, and its own entropy is counted in the energy. Bringing molecules together costs a gas's entropy here, so a barrier from the separate reactants probably grows too fast with temperature, by roughly 15 kJ/mol in 100 K, and these rates give no reliable activation energy."}, "known_errors": "These calculations missed their check against measurements, in every method. On 31 measured rates of molecules in water, ωB97M-V's barriers are 13 kJ/mol (17%) off on average, which is over a hundredfold in rate. It orders 49 of 53 clearly different pairs of molecules' rates rightly, but its differences are about as far off as the measured ones are large. Against 19 etch rates of Si, Ge and their compounds, each taken as one site's barrier, it's 27 kJ/mol (30%) off, and orders only 16 of 21 clear pairs rightly, so it doesn't predict selectivities. Its 22 activation energies are 30 kJ/mol (51%) too low on average. No molecule tested an oxidation, fluoride's attack on Si, or any bond of Si or Ge but Si–O, and nothing tested HfO₂, ZrO₂, a low-k film or any III–V compound but AlN. For Si–O bonds, ωB97M-V's barriers are 13 kJ/mol (19%) too high on average for four methylsiloxanes with H₃O⁺ and OH⁻, but 30 (30%) too low against six etch rates of silica. Water's own path also runs in such a bath, so a barrier above water's doesn't mean that this etchant slows the step. In our own tests, three new searches in place of the one, with an earlier and less thorough way of following them up, moved 102 barriers by 4 kJ/mol (6%) on average, 13 of them by over 10, and by at most 26. Converging and vibrating the structures again in a triple-zeta basis on every atom moved 21 smaller cases' barriers by 1.2 kJ/mol (1.4%) on average, and by at most 4. The forces leave out the grid's response. Adding it, on a finer grid, moved 34 structures' free energies by 0.3 kJ/mol on average (0.4% of a typical barrier), and by at most 3.", "separate_reactants": {"about": "The zero of every level is the cluster alone at 1 mol/L, and the etchant together with its waters at 1 mol/L, each in the continuum.", "cluster": {"centre": "Si10", "centre's_charge": 1.59, "centre's_neighbours": [{"atoms": "Si10–O9", "group": "O(Si), which leaves", "length_ang": 1.665, "bond_order": 0.72, "charge": -1.0, "hydrogen_bonds_accepted": 0}, {"atoms": "Si10–C11", "group": "CH₃", "length_ang": 1.868, "bond_order": 0.82, "charge": -0.91, "angle_from_the_leaving_atom": 109}, {"atoms": "Si10–C12", "group": "CH₃", "length_ang": 1.864, "bond_order": 0.83, "charge": -0.91, "angle_from_the_leaving_atom": 107}, {"atoms": "Si10–C13", "group": "CH₃", "length_ang": 1.867, "bond_order": 0.82, "charge": -0.91, "angle_from_the_leaving_atom": 108}], "highest_filled_eV": -9.919, "lowest_empty_eV": 0.981}, "etchant_with_its_waters": {"molecules": "OH⁻ + 3 H₂O", "highest_filled_eV": -9.85}}, "mechanism": "associative: the centre takes a new group, and the bond breaks afterwards", "lowest_path_found": [{"point": "the reactants' complex", "molecules": "Si₃C₈H₂₄O₂ + OH⁻ + 3 H₂O", "free_energy_at_25_C_kJ_per_mol": {"ωB97M-V": 30.5, "PBE0-D3(BJ)": 34.7, "r²SCAN-D4": 29.4, "LC-ωPBE-D3(BJ)": 36.2, "ωB97M-V in C-PCM": 42.3}, "energy_without_thermal_terms_by_ωB97M-V_kJ_per_mol": -40.7, "centre": "Si10", "centre's_charge": 1.56, "centre's_neighbours": [{"atoms": "Si10–O9", "group": "O(Si), which leaves", "length_ang": 1.68, "bond_order": 0.7, "charge": -0.98, "hydrogen_bonds_accepted": 2}, {"atoms": "Si10–C11", "group": "CH₃", "length_ang": 1.864, "bond_order": 0.83, "charge": -0.9, "angle_from_the_leaving_atom": 110}, {"atoms": "Si10–C12", "group": "CH₃", "length_ang": 1.866, "bond_order": 0.83, "charge": -0.91, "angle_from_the_leaving_atom": 107}, {"atoms": "Si10–C13", "group": "CH₃", "length_ang": 1.862, "bond_order": 0.84, "charge": -0.9, "angle_from_the_leaving_atom": 107}]}, {"point": "saddle 1", "what": "Between the two ends of its descents, Si10–O14 forms.", "unstable_mode_per_cm": "56i", "that_mode_mostly_changes": ["Si10–O14"], "free_energy_at_25_C_kJ_per_mol": {"ωB97M-V": 79.5, "PBE0-D3(BJ)": 89.3, "r²SCAN-D4": 81.4, "LC-ωPBE-D3(BJ)": 91.2, "ωB97M-V in C-PCM": 77.3}, "energy_without_thermal_terms_by_ωB97M-V_kJ_per_mol": 7.6, "centre": "Si10", "centre's_charge": 1.52, "centre's_neighbours": [{"atoms": "Si10–O9", "group": "O(Si), which leaves", "length_ang": 1.767, "bond_order": 0.56, "charge": -1.03, "hydrogen_bonds_accepted": 0}, {"atoms": "Si10–C11", "group": "CH₃", "length_ang": 1.892, "bond_order": 0.82, "charge": -0.87, "angle_from_the_leaving_atom": 97}, {"atoms": "Si10–C12", "group": "CH₃", "length_ang": 1.892, "bond_order": 0.81, "charge": -0.88, "angle_from_the_leaving_atom": 99}, {"atoms": "Si10–C13", "group": "CH₃", "length_ang": 1.887, "bond_order": 0.82, "charge": -0.87, "angle_from_the_leaving_atom": 93}, {"atoms": "Si10–O14", "group": "OH", "length_ang": 2.189, "bond_order": 0.27, "charge": -0.87, "hydrogen_bonds_accepted": 2, "angle_from_the_leaving_atom": 177}]}, {"point": "intermediate 1", "what": "an adduct", "molecules": "Si₃C₈H₂₅O₃⁻ + 3 H₂O", "free_energy_at_25_C_kJ_per_mol": {"ωB97M-V": 66.6, "PBE0-D3(BJ)": 78.9, "r²SCAN-D4": 72.9, "LC-ωPBE-D3(BJ)": 75.9, "ωB97M-V in C-PCM": 72.4}, "energy_without_thermal_terms_by_ωB97M-V_kJ_per_mol": -1.3, "centre": "Si10", "centre's_charge": 1.5, "centre's_neighbours": [{"atoms": "Si10–O9", "group": "O(Si), which leaves", "length_ang": 1.856, "bond_order": 0.46, "charge": -1.0, "hydrogen_bonds_accepted": 1}, {"atoms": "Si10–C11", "group": "CH₃", "length_ang": 1.894, "bond_order": 0.82, "charge": -0.87, "angle_from_the_leaving_atom": 96}, {"atoms": "Si10–C12", "group": "CH₃", "length_ang": 1.896, "bond_order": 0.82, "charge": -0.87, "angle_from_the_leaving_atom": 92}, {"atoms": "Si10–C13", "group": "CH₃", "length_ang": 1.896, "bond_order": 0.82, "charge": -0.87, "angle_from_the_leaving_atom": 89}, {"atoms": "Si10–O14", "group": "OH", "length_ang": 1.98, "bond_order": 0.39, "charge": -0.86, "hydrogen_bonds_accepted": 2, "angle_from_the_leaving_atom": 175}]}, {"point": "saddle 2", "what": "Between the two ends of its descents, Si10–O9 breaks.", "unstable_mode_per_cm": "102i", "that_mode_mostly_changes": ["O9–Si10"], "free_energy_at_25_C_kJ_per_mol": {"ωB97M-V": 83.6, "PBE0-D3(BJ)": 96.3, "r²SCAN-D4": 88.5, "LC-ωPBE-D3(BJ)": 97.4, "ωB97M-V in C-PCM": 85.7}, "energy_without_thermal_terms_by_ωB97M-V_kJ_per_mol": 9.5, "centre": "Si10", "centre's_charge": 1.53, "centre's_neighbours": [{"atoms": "Si10–O9", "group": "O(Si), which leaves", "length_ang": 2.394, "bond_order": 0.18, "charge": -1.03, "hydrogen_bonds_accepted": 1}, {"atoms": "Si10–C11", "group": "CH₃", "length_ang": 1.882, "bond_order": 0.83, "charge": -0.88, "angle_from_the_leaving_atom": 81}, {"atoms": "Si10–C12", "group": "CH₃", "length_ang": 1.877, "bond_order": 0.83, "charge": -0.88, "angle_from_the_leaving_atom": 89}, {"atoms": "Si10–C13", "group": "CH₃", "length_ang": 1.881, "bond_order": 0.84, "charge": -0.87, "angle_from_the_leaving_atom": 79}, {"atoms": "Si10–O14", "group": "OH", "length_ang": 1.774, "bond_order": 0.58, "charge": -0.92, "hydrogen_bonds_accepted": 1, "angle_from_the_leaving_atom": 170}]}, {"point": "the products' complex", "molecules": "Si₂C₅H₁₅O₂⁻ + SiC₃H₁₀O + 3 H₂O", "free_energy_at_25_C_kJ_per_mol": {"ωB97M-V": 18.6, "PBE0-D3(BJ)": 20.1, "r²SCAN-D4": 13.7, "LC-ωPBE-D3(BJ)": 25.7, "ωB97M-V in C-PCM": 23.6}, "energy_without_thermal_terms_by_ωB97M-V_kJ_per_mol": -56.9, "centre": "Si10", "centre's_charge": 1.58, "centre's_neighbours": [{"atoms": "Si10–O9", "group": "O(Si), which leaves", "length_ang": 3.68, "bond_order": 0, "charge": -1.02, "hydrogen_bonds_accepted": 3}, {"atoms": "Si10–C11", "group": "CH₃", "length_ang": 1.871, "bond_order": 0.81, "charge": -0.91}, {"atoms": "Si10–C12", "group": "CH₃", "length_ang": 1.871, "bond_order": 0.81, "charge": -0.91}, {"atoms": "Si10–C13", "group": "CH₃", "length_ang": 1.867, "bond_order": 0.83, "charge": -0.91}, {"atoms": "Si10–O14", "group": "OH", "length_ang": 1.667, "bond_order": 0.76, "charge": -0.92, "hydrogen_bonds_accepted": 1}]}], "barrier": {"at_25_C_kJ_per_mol": {"ωB97M-V": 83.6, "PBE0-D3(BJ)": 96.3, "r²SCAN-D4": 88.5, "LC-ωPBE-D3(BJ)": 97.4, "ωB97M-V in C-PCM": 85.7}, "range_over_the_methods_kJ_per_mol": 13.8, "that_range_as_percent_of_ωB97M-V's_barrier": 17, "by_ωB97M-V_it_runs": "from the separate reactants to saddle 2", "its_parts_by_ωB97M-V_kJ_per_mol": {"energy_in_a_vacuum": -59.2, "the_continuum": 68.8, "zero_point_energy": 15.0, "thermal_enthalpy": -3.0, "minus_T_times_entropy": 62.0}, "the_same_rise_by_the_structures'_B3LYP-D4_kJ_per_mol": 105.2}, "rates": [{"celsius": 25, "barrier_by_ωB97M-V_kJ_per_mol": 83.6, "log10_of_the_rate_per_second_with_1_mol_per_L_of_etchant": {"ωB97M-V": -1.9, "PBE0-D3(BJ)": -4.1, "r²SCAN-D4": -2.7, "LC-ωPBE-D3(BJ)": -4.3, "ωB97M-V in C-PCM": -2.2}, "log10_of_the_dilute_rate_constant_from_the_separate_reactants_by_ωB97M-V_L_per_mol_s": -1.9}, {"celsius": 80, "barrier_by_ωB97M-V_kJ_per_mol": 94.9, "log10_of_the_rate_per_second_with_1_mol_per_L_of_etchant": {"ωB97M-V": -1.2, "PBE0-D3(BJ)": -3.0, "r²SCAN-D4": -1.9, "LC-ωPBE-D3(BJ)": -3.2, "ωB97M-V in C-PCM": -1.5}}], "net_reaction": {"about": "That bond's reaction with the neutral reagent, between separate molecules in the continuum with no explicit water, each at 1 mol/L but for water, which is pure. Against eight measured equilibria, ωB97M-V's net reactions are 28 kJ/mol (109%) too favourable for the four in which HF replaces a borate's OH, and 6 (47%) off on average for the rest.", "smiles": "C[Si](C)(C)O[Si](C)(C)O[Si](C)(C)C + O >> C[Si](C)(C)O + C[Si](C)(C)O[Si](C)(C)O", "free_energy_at_25_C_kJ_per_mol": {"ωB97M-V": 5.6, "PBE0-D3(BJ)": 6.9, "r²SCAN-D4": 3.1, "LC-ωPBE-D3(BJ)": 10.5, "ωB97M-V in C-PCM": 3.9}, "energy_without_thermal_terms_by_ωB97M-V_kJ_per_mol": 31.9}, "starts_in_the_search": 10323, "series": ["C[Si](C)(C)O[Si](C)(C)[O:2][Si:1](C)(C)C with each etchant"], "structures_ang": {"the separate cluster": ["C -0.193 -1.838 -2.923", "Si -1.304 -1.093 -1.624", "C -2.968 -1.939 -1.605", "C -1.513 0.743 -1.899", "O -0.576 -1.351 -0.150", "Si -0.479 -0.667 1.346", "C -2.182 -0.435 2.049", "C 0.596 -1.761 2.392", "O 0.206 0.825 1.206", "Si 1.629 1.539 0.719", "C 2.408 0.514 -0.635", "C 1.203 3.245 0.100", "C 2.765 1.631 2.197", "H -0.043 -2.916 -2.744", "H -0.634 -1.719 -3.927", "H 0.795 -1.349 -2.923", "H -2.860 -3.020 -1.415", "H -3.612 -1.517 -0.816", "H -3.485 -1.812 -2.571", "H -2.123 1.197 -1.101", "H -2.019 0.931 -2.861", "H -0.540 1.257 -1.920", "H -2.704 -1.402 2.133", "H -2.785 0.224 1.402", "H -2.136 0.019 3.053", "H 1.593 -1.878 1.938", "H 0.150 -2.764 2.502", "H 0.727 -1.332 3.399", "H 2.608 -0.514 -0.290", "H 1.754 0.456 -1.519", "H 3.367 0.960 -0.948", "H 0.518 3.192 -0.762", "H 0.715 3.841 0.890", "H 2.112 3.782 -0.218", "H 2.993 0.623 2.581", "H 2.303 2.210 3.014", "H 3.718 2.118 1.931"], "the reactants' complex": ["C -0.675 -0.782 -2.707", "Si -0.419 -2.220 -1.546", "C -2.013 -3.136 -1.251", "C 0.892 -3.370 -2.208", "O 0.107 -1.635 -0.064", "Si 1.123 -0.443 0.459", "C 1.557 -0.771 2.228", "C 2.639 -0.382 -0.614", "O 0.285 0.987 0.349", "Si 0.593 2.579 -0.090", "C 1.139 2.656 -1.871", "C 1.926 3.222 1.046", "C -0.997 3.522 0.131", "O -2.626 0.388 0.334", "O -2.687 -0.521 2.817", "O -1.421 -2.732 2.176", "O -0.983 1.425 3.227", "H 0.268 -0.242 -2.887", "H -1.050 -1.142 -3.680", "H -1.407 -0.066 -2.302", "H -2.403 -3.523 -2.208", "H -1.866 -3.992 -0.574", "H -2.777 -2.475 -0.812", "H 1.083 -4.197 -1.504", "H 0.573 -3.808 -3.169", "H 1.841 -2.836 -2.375", "H 2.196 0.040 2.615", "H 2.115 -1.718 2.314", "H 0.664 -0.838 2.865", "H 3.302 0.442 -0.305", "H 2.385 -0.237 -1.675", "H 3.201 -1.325 -0.520", "H 0.385 2.205 -2.535", "H 2.095 2.135 -2.031", "H 1.270 3.710 -2.170", "H 2.853 2.636 0.936", "H 2.160 4.275 0.819", "H 1.607 3.162 2.100", "H -0.830 4.589 -0.096", "H -1.376 3.447 1.162", "H -1.779 3.150 -0.551", "H -1.676 0.585 0.247", "H -3.548 -0.534 3.257", "H -2.711 0.038 1.275", "H -0.895 -2.424 1.415", "H -1.947 -1.916 2.454", "H -1.676 0.692 3.133", "H -0.499 1.380 2.388"], "saddle 1": ["C 0.061 -3.075 0.298", "Si -0.063 -2.998 -1.564", "C -0.800 -4.578 -2.231", "C 1.631 -2.703 -2.297", "O -1.084 -1.765 -2.011", "Si -0.991 -0.116 -2.206", "C -0.228 0.226 -3.874", "C -2.742 0.527 -2.147", "O -0.052 0.522 -1.051", "Si -0.141 1.252 0.556", "C -0.672 2.977 -0.012", "C -1.467 0.129 1.307", "C 1.677 0.897 0.916", "O -0.134 2.171 2.544", "O 2.899 2.386 4.618", "O 1.634 4.039 2.738", "O 0.765 0.575 4.364", "H -0.932 -3.187 0.762", "H 0.680 -3.935 0.604", "H 0.524 -2.161 0.702", "H -0.172 -5.445 -1.964", "H -1.808 -4.750 -1.817", "H -0.883 -4.543 -3.330", "H 2.062 -1.757 -1.929", "H 1.588 -2.654 -3.397", "H 2.319 -3.520 -2.019", "H 0.806 -0.153 -3.920", "H -0.804 -0.257 -4.681", "H -0.203 1.310 -4.076", "H -3.352 0.075 -2.946", "H -2.756 1.620 -2.287", "H -3.222 0.302 -1.182", "H -1.551 3.333 0.550", "H 0.137 3.705 0.168", "H -0.917 3.001 -1.085", "H -1.845 -0.622 0.599", "H -1.065 -0.406 2.182", "H -2.323 0.726 1.661", "H 2.297 1.380 0.141", "H 1.851 -0.188 0.824", "H 2.037 1.224 1.899", "H -1.017 2.511 2.741", "H 2.200 1.692 4.619", "H 2.560 3.033 3.958", "H 2.083 4.083 1.881", "H 0.907 3.323 2.622", "H 0.347 1.188 3.656", "H 0.160 0.604 5.118"], "intermediate 1": ["C 2.175 -2.362 -0.234", "Si 2.973 -0.716 -0.612", "C 4.810 -0.803 -0.287", "C 2.644 -0.249 -2.392", "O 2.359 0.451 0.397", "Si 1.105 1.544 0.407", "C 1.607 2.994 -0.658", "C 0.897 2.108 2.174", "O -0.238 0.869 -0.207", "Si -1.583 -0.292 0.328", "C -0.612 -1.091 1.745", "C -1.557 -1.180 -1.346", "C -2.698 1.204 0.665", "O -3.133 -1.415 0.835", "O -5.160 -1.006 -0.817", "O -3.915 -1.030 3.330", "O -0.956 1.955 -2.576", "H 2.630 -3.154 -0.853", "H 2.308 -2.639 0.824", "H 1.096 -2.340 -0.448", "H 5.284 -1.571 -0.921", "H 5.014 -1.060 0.766", "H 5.296 0.163 -0.502", "H 1.562 -0.172 -2.587", "H 3.107 0.718 -2.646", "H 3.058 -1.013 -3.072", "H 2.532 3.454 -0.274", "H 0.822 3.769 -0.666", "H 1.789 2.685 -1.699", "H 1.824 2.583 2.540", "H 0.087 2.853 2.244", "H 0.651 1.274 2.847", "H 0.467 -0.889 1.720", "H -0.750 -2.184 1.735", "H -1.003 -0.729 2.711", "H -2.368 -0.792 -1.989", "H -0.608 -1.038 -1.884", "H -1.733 -2.262 -1.233", "H -3.697 0.963 1.055", "H -2.820 1.787 -0.262", "H -2.196 1.871 1.386", "H -2.907 -2.353 0.764", "H -4.383 -1.162 -0.195", "H -4.747 -0.743 -1.652", "H -3.126 -0.722 3.799", "H -3.603 -1.172 2.383", "H -0.695 1.552 -1.704", "H -1.609 1.341 -2.940"], "saddle 2": ["C 1.498 -2.091 -2.097", "Si -0.129 -2.750 -1.448", "C 0.098 -3.385 0.296", "C -0.747 -4.129 -2.548", "O -1.279 -1.559 -1.465", "Si -1.328 0.119 -1.431", "C -0.960 0.694 -3.181", "C -3.107 0.545 -1.022", "O -0.267 0.715 -0.389", "Si -0.151 0.842 1.998", "C 1.582 0.185 1.670", "C -1.460 -0.499 2.114", "C -0.743 2.577 1.575", "O 0.070 1.204 3.721", "O 2.795 3.575 0.986", "O 2.042 3.199 3.697", "O 1.609 2.265 -1.086", "H 1.870 -1.267 -1.467", "H 2.261 -2.887 -2.104", "H 1.393 -1.712 -3.127", "H 0.795 -4.240 0.304", "H 0.510 -2.604 0.954", "H -0.860 -3.722 0.724", "H -0.888 -3.776 -3.583", "H -1.713 -4.520 -2.187", "H -0.030 -4.967 -2.570", "H 0.065 0.419 -3.480", "H -1.657 0.242 -3.908", "H -1.051 1.790 -3.264", "H -3.801 0.113 -1.762", "H -3.250 1.639 -1.025", "H -3.395 0.171 -0.027", "H 1.927 -0.382 2.552", "H 1.625 -0.474 0.794", "H 2.295 1.008 1.514", "H -1.589 -1.065 1.185", "H -1.185 -1.209 2.913", "H -2.432 -0.056 2.390", "H -1.658 2.523 0.968", "H 0.005 3.127 0.987", "H -0.958 3.157 2.487", "H 0.432 0.463 4.228", "H 2.346 3.086 0.243", "H 2.714 4.511 0.752", "H 2.258 3.294 2.743", "H 1.349 2.500 3.736", "H 2.259 1.711 -1.542", "H 0.839 1.618 -0.817"], "the products' complex": ["C 0.496 -1.564 -2.990", "Si 0.365 -2.402 -1.326", "C -0.692 -3.936 -1.467", "C 2.067 -2.849 -0.703", "O -0.317 -1.368 -0.211", "Si -1.703 -0.435 -0.019", "C -1.880 0.655 -1.528", "C -3.151 -1.614 0.085", "O -1.561 0.441 1.330", "Si 1.470 2.467 0.827", "C 2.114 1.369 -0.544", "C 0.305 3.745 0.115", "C 2.890 3.284 1.722", "O 0.670 1.549 1.966", "O 1.339 -1.141 2.129", "O -1.262 -1.052 3.521", "O -2.921 2.686 1.568", "H 1.039 -2.215 -3.695", "H 1.043 -0.611 -2.914", "H -0.498 -1.356 -3.417", "H -0.221 -4.666 -2.147", "H -0.822 -4.420 -0.485", "H -1.691 -3.697 -1.864", "H 2.699 -1.954 -0.587", "H 2.561 -3.523 -1.423", "H 2.021 -3.366 0.268", "H -2.726 1.350 -1.395", "H -0.971 1.255 -1.693", "H -2.067 0.063 -2.439", "H -4.090 -1.060 0.248", "H -3.025 -2.321 0.921", "H -3.260 -2.202 -0.842", "H 1.288 0.862 -1.064", "H 2.790 0.594 -0.149", "H 2.672 1.962 -1.288", "H 0.827 4.385 -0.617", "H -0.104 4.396 0.906", "H -0.539 3.262 -0.403", "H 2.527 3.939 2.531", "H 3.561 2.530 2.167", "H 3.487 3.899 1.028", "H -0.224 1.139 1.686", "H 0.798 -1.319 1.331", "H 1.276 -0.162 2.199", "H -0.334 -1.294 3.346", "H -1.465 -0.479 2.725", "H -2.366 3.349 1.133", "H -2.412 1.825 1.460"]}, "run_times": ["search by a learned potential (OrbMol-v2) plus a model of solvation (48 atoms): 1,713 s on 32 vCPUs (AMD EPYC).", "convergence of saddles, with the descents to their ends, by B3LYP-D4 in C-PCM water, in PySCF, 3 runs (48 atoms): 1,816 to 2,672 s each on 16 vCPUs (AMD EPYC, Intel Xeon).", "relaxation of the lowest candidates by B3LYP-D4 in C-PCM water, in PySCF, 4 runs (37 to 48 atoms): 612 to 1,804 s each on 16 vCPUs (AMD EPYC).", "vibrations by B3LYP-D4 in C-PCM water, in PySCF, 11 runs (37 to 48 atoms): 1,001 to 2,063 s each on 32 vCPUs (AMD EPYC, Intel Xeon).", "search by a learned potential (OrbMol-v2) plus a model of solvation, 4 runs (11 to 37 atoms): 20 to 1,036 s each on 16 vCPUs (AMD EPYC, Intel Xeon).", "relaxation of the lowest candidates by B3LYP-D4 in C-PCM water, in PySCF, 3 runs (3 to 15 atoms): 17 to 108 s each on 4 vCPUs (AMD EPYC).", "vibrations by B3LYP-D4 in C-PCM water, in PySCF, 3 runs (3 to 15 atoms): 7 to 264 s each on 4 vCPUs (AMD EPYC).", "search by a learned potential (OrbMol-v2) plus a model of solvation (3 atoms): 10 s on 4 vCPUs (AMD EPYC).", "relaxation of the lowest candidates by B3LYP-D4 in C-PCM water, in PySCF (25 atoms): 216 s on 8 vCPUs (AMD EPYC).", "vibrations by B3LYP-D4 in C-PCM water, in PySCF (25 atoms): 463 s on 16 vCPUs (AMD EPYC).", "def2-TZVPD single points in PySCF, in four functionals in SMD water, and in ωB97M-V also in C-PCM and a vacuum, 5 runs (48 atoms): 1,016 to 1,262 s each on 16 vCPUs (AMD EPYC).", "def2-TZVPD single points in PySCF, in four functionals in SMD water, and in ωB97M-V also in C-PCM and a vacuum (37 atoms): 1,189 s on 8 vCPUs (AMD EPYC).", "def2-TZVPD single points in PySCF, in four functionals in SMD water, and in ωB97M-V also in C-PCM and a vacuum, 4 runs (3 to 25 atoms): 18 to 524 s each on 4 vCPUs (AMD EPYC)."]}